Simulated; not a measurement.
{"material": "amorphous SiO₂/largely crystalline HfO₂ with an oxide layer of 75% Al and 25% Ac", "family": "dipole layers between amorphous silica and largely crystalline hafnia", "design": {"dopant": "Ac", "codopant": "Al", "share": 75}, "added_cations_1e14_per_cm2": {"Ac": 1.81, "Al": 5.44}, "method": "Learned potentials made this structure. NEP89 quenched the two films, and PET-MAD relaxed them, and then, with every mass set to 25 u, melted the middle of the stack at 5000 K, held it at 3200 K for 4.5 ps, cooled it to 1400 K in 9 ps and then to 100 K, and relaxed it. r²SCAN at 500 eV (PAW, Γ point, dipole correction) then relaxed it for up to 12 steps, towards 0.12 eV/Å. Atoms tagged 0 stayed where the potentials put them, and those tagged 2 moved as one body. The undoped stacks' and crystalline oxides' values were calculated beforehand in the DFT code, with the same PAW files. A threshold shift is the vacuum step of a blank, which is the same stack with a layer of HfO₂, less this stack's.", "check_against_measurements": "This method missed its check: for six elements, differences between mean shifts were 0.32 V off, where 0.25 was allowed and predicting no change gives 0.44. That supports a large change's direction, and not its size. The other quantities are unchecked. No measured shift was compared for Ac. Measured with Al alone, in other stacks: +40 mV for each 10¹⁴/cm² (Suarez-Segovia et al., IEEE Electron Device Letters), and +0.12 V for 0.56 nm of its oxide (Zheng et al., IEEE Transactions on Electron Devices, 2022).", "limits": "There is no silicon channel, gate metal or fixed charge, and the layer was put at the interface by hand. The potentials have no explicit long-range electrostatics. PET-MAD's energies favour large dipoles more than r²SCAN's do, so it probably exaggerates differences between layers. The slab's free faces can set its gap. The melt's height is fixed by an assumed volume for each oxide, which the added thickness mostly repeats.", "note": "This is one small glass. Its step scatters from glass to glass by 0.6 to 1.2 V, depending on the layer, so only the mean of many is a prediction. A state's shares are as the DFT code divides it among the atoms, and another division would give other shares.", "zero_of_the_shifts": "The blank only adds HfO₂ to HfO₂, which should shift nothing, yet its vacuum step lies 0.26 ± 0.05 V from that of the stack with no layer, for an unknown cause. So the zero of these shifts is unsure by about that much, and those from the blank were mostly more negative than the measured ones. This layer's mean shift is negative from the blank and positive from the stack with no layer, so the calculation doesn't show which way it moves a threshold.", "threshold_shift_of_all_cells_V": {"mean": -0.082, "standard_error": 0.082, "cells": 128, "mean_from_the_stack_with_no_layer": 0.183}, "r2SCAN": {"vacuum_step_hafnia_less_silica_eV": -1.344, "slab_gap_eV": 4.173, "highest_filled_state_shares": {"O": 0.94, "Si": 0.01, "Hf": 0.03, "Al": 0.01, "Ac": 0.01}, "lowest_empty_state_shares": {"O": 0.39, "Si": 0.0, "Hf": 0.61, "Al": 0.0, "Ac": 0.0}, "threshold_shift_V": 0.57, "largest_force_left_eV_per_angstrom": 0.06, "dopants": {"Ac": {"effective_coordination_number": 6.1, "oxygen_bond_angstrom": 2.561, "share_of_its_oxygens_on_Si": 0.33, "share_of_its_oxygens_on_Hf": 0.6}, "Al": {"effective_coordination_number": 4.04, "oxygen_bond_angstrom": 1.785, "share_of_its_oxygens_on_Si": 0.6, "share_of_its_oxygens_on_Hf": 0.3}}, "Si_O_Si_bridges": 41, "oxygens_on_one_Si": 14, "O_O_bonds": 0}, "structure_from_the_learned_potentials": {"cell_angstrom": [10.5, 10.5, 29.0], "elements": "O O O O O O Si O O O O Si O Si O O O O O O Si Si O O O Si O O Si Si O O Si O O O Si Si O O O Si O Si O Si O O O O O Si Si Si O O Si Si O Si O Si O Si O O O Si O O O Si O O O Hf O O O Hf Hf Hf O O O Hf Hf O O O O O O O O O O O Hf O O Hf O Hf O Hf O O Hf Hf O O Hf O O Hf Hf Hf O O O O O Hf Hf Hf O O O O O O Hf O O O Hf Hf O O Hf Hf O O Al O O O Al O Al Ac O O O Al Al O Al O Ac O O O", "tags": "10001101011011010100010001101011110100110100101110011000110110110010001012112222121121221212222111111221211221212112211222212111121221121112221211111111111111111111", "positions_angstrom": [[7.45, 3.383, 16.189], [0.661, 9.747, 8.258], [6.392, 0.08, 5.993], [7.056, 6.276, 7.883], [0.163, 2.583, 12.068], [6.723, 4.01, 9.571], [3.548, 4.322, 8.505], [0.176, 0.002, 13.177], [1.014, 5.761, 5.635], [1.183, 9.715, 10.75], [5.648, 9.857, 13.352], [2.032, 4.522, 5.934], [7.867, 5.023, 13.917], [6.279, 10.028, 9.924], [0.21, 8.219, 6.14], [8.687, 2.206, 9.584], [8.786, 9.761, 6.983], [3.667, 5.284, 9.801], [6.623, 9.384, 8.408], [3.448, 2.837, 9.152], [7.683, 5.137, 8.814], [7.721, 3.497, 14.558], [4.848, 4.446, 7.536], [6.923, 8.059, 6.058], [3.56, 4.6, 5.282], [10.334, 5.738, 9.534], [4.588, 4.437, 12.325], [0.083, 6.417, 8.047], [1.46, 0.093, 9.43], [8.781, 2.547, 8.008], [7.264, 9.381, 11.099], [2.752, 6.269, 12.044], [1.369, 9.712, 12.34], [2.824, 10.092, 12.794], [0.452, 0.403, 5.88], [0.596, 5.686, 13.325], [10.4, 6.648, 6.436], [6.131, 1.59, 6.561], [0.35, 4.202, 9.777], [9.217, 7.289, 14.236], [1.228, 3.154, 5.485], [1.196, 6.68, 12.173], [7.602, 1.926, 7.12], [0.953, 1.858, 6.446], [0.52, 6.623, 10.716], [5.069, 4.354, 5.929], [8.734, 5.814, 9.843], [4.862, 9.796, 10.661], [9.982, 5.061, 15.724], [2.431, 1.623, 7.056], [10.278, 2.245, 7.5], [0.941, 3.007, 10.746], [7.217, 2.542, 10.223], [3.51, 1.493, 8.248], [5.62, 2.829, 5.609], [5.017, 1.381, 7.714], [7.009, 9.076, 12.684], [7.602, 6.622, 14.208], [8.871, 6.285, 5.95], [3.383, 4.913, 11.366], [1.092, 1.643, 9.832], [7.275, 6.494, 6.291], [6.902, 7.463, 12.998], [10.441, 6.215, 14.718], [2.263, 4.556, 7.546], [8.531, 4.134, 7.876], [6.435, 1.162, 9.863], [10.399, 9.663, 6.813], [6.222, 5.468, 5.537], [3.064, 0.186, 9.057], [0.907, 8.187, 12.807], [7.186, 9.444, 6.872], [4.603, 9.448, 16.279], [4.013, 10.225, 23.705], [9.455, 1.324, 17.762], [9.409, 7.826, 19.588], [9.249, 2.578, 21.704], [7.509, 7.785, 23.66], [7.515, 10.228, 23.708], [5.76, 3.826, 23.288], [5.819, 2.53, 19.591], [7.512, 1.167, 22.183], [8.876, 9.096, 18.042], [7.6, 1.181, 19.848], [4.01, 2.532, 23.655], [0.448, 8.47, 17.079], [4.015, 6.412, 22.182], [9.262, 0.048, 21.894], [5.352, 6.417, 17.987], [4.009, 4.975, 23.713], [6.18, 9.459, 18.617], [2.255, 2.572, 21.703], [0.515, 4.972, 23.718], [9.257, 7.826, 21.702], [5.764, 0.049, 21.891], [7.404, 3.707, 19.328], [0.97, 1.942, 14.955], [6.164, 3.023, 14.216], [2.416, 2.623, 19.568], [2.014, 4.418, 18.812], [2.303, 4.712, 16.251], [5.764, 9.077, 23.28], [5.758, 2.575, 21.7], [3.79, 5.095, 17.757], [7.51, 4.977, 23.717], [9.22, 2.564, 19.442], [2.074, 6.879, 17.842], [0.505, 2.53, 23.658], [9.259, 3.827, 23.292], [5.55, 7.772, 19.449], [5.764, 5.296, 21.898], [9.879, 4.049, 18.331], [7.512, 6.415, 22.188], [3.924, 6.611, 20.105], [3.708, 9.041, 19.123], [2.266, 9.074, 23.28], [0.516, 6.409, 22.185], [7.581, 0.119, 17.824], [0.476, 6.6, 20.153], [2.271, 7.821, 21.696], [7.504, 2.534, 23.66], [4.019, 7.783, 23.653], [9.263, 5.3, 21.905], [2.229, 7.741, 19.636], [4.012, 1.163, 22.18], [0.72, 5.259, 17.447], [0.643, 8.938, 19.142], [7.506, 6.976, 19.856], [0.564, 1.805, 20.021], [0.52, 7.78, 23.652], [3.997, 1.341, 20.024], [2.263, 5.294, 21.895], [9.263, 9.078, 23.285], [1.917, 9.906, 17.007], [9.826, 6.798, 17.832], [0.513, 10.221, 23.711], [0.697, 1.016, 16.702], [3.91, 10.474, 17.725], [4.349, 3.804, 19.218], [2.26, 0.046, 21.892], [0.511, 1.162, 22.185], [2.261, 3.826, 23.288], [10.189, 9.815, 15.731], [5.764, 7.824, 21.696], [5.483, 10.403, 15.126], [7.035, 6.815, 15.653], [0.871, 7.24, 15.539], [2.356, 1.717, 17.725], [4.377, 0.052, 12.158], [8.212, 9.66, 13.54], [5.601, 2.986, 12.536], [3.133, 3.209, 14.568], [7.125, 2.781, 11.78], [2.276, 3.712, 11.435], [4.412, 1.75, 12.46], [5.832, 2.443, 16.173], [9.732, 9.189, 14.131], [6.961, 0.456, 15.946], [10.31, 1.804, 13.547], [4.502, 1.402, 15.429], [7.633, 5.442, 17.506], [5.667, 1.543, 17.826], [4.776, 3.905, 16.482], [8.852, 2.466, 14.151]]}, "structure_after_r2SCAN": {"cell_angstrom": [10.5, 10.5, 29.0], "elements": "O O O O O O Si O O O O Si O Si O O O O O O Si Si O O O Si O O Si Si O O Si O O O Si Si O O O Si O Si O Si O O O O O Si Si Si O O Si Si O Si O Si O Si O O O Si O O O Si O O O Hf O O O Hf Hf Hf O O O Hf Hf O O O O O O O O O O O Hf O O Hf O Hf O Hf O O Hf Hf O O Hf O O Hf Hf Hf O O O O O Hf Hf Hf O O O O O O Hf O O O Hf Hf O O Hf Hf O O Al O O O Al O Al Ac O O O Al Al O Al O Ac O O O", "tags": "10001101011011010100010001101011110100110100101110011000110110110010001012112222121121221212222111111221211221212112211222212111121221121112221211111111111111111111", "positions_angstrom": [[7.437, 3.179, 16.075], [0.661, 9.747, 8.258], [6.392, 0.08, 5.993], [7.056, 6.276, 7.883], [0.158, 2.532, 12.039], [6.722, 3.996, 9.551], [3.548, 4.322, 8.505], [0.16, -0.083, 13.082], [1.014, 5.761, 5.635], [1.23, 9.66, 10.718], [5.653, 9.701, 13.272], [2.032, 4.522, 5.934], [7.801, 4.867, 13.824], [6.269, 10.002, 9.906], [0.21, 8.219, 6.14], [8.676, 2.187, 9.575], [8.786, 9.761, 6.983], [3.666, 5.287, 9.792], [6.623, 9.384, 8.408], [3.448, 2.837, 9.152], [7.683, 5.137, 8.814], [7.67, 3.333, 14.446], [4.848, 4.446, 7.536], [6.923, 8.059, 6.058], [3.56, 4.6, 5.282], [10.329, 5.713, 9.513], [4.57, 4.351, 12.275], [0.083, 6.417, 8.047], [1.466, 0.078, 9.424], [8.781, 2.547, 8.008], [7.266, 9.325, 11.035], [2.771, 6.257, 12.039], [1.376, 9.628, 12.306], [2.839, 9.932, 12.796], [0.452, 0.403, 5.88], [0.561, 5.56, 13.192], [10.4, 6.648, 6.436], [6.131, 1.59, 6.561], [0.312, 4.165, 9.743], [9.182, 7.108, 14.104], [1.228, 3.154, 5.485], [1.199, 6.611, 12.127], [7.602, 1.926, 7.12], [0.953, 1.858, 6.446], [0.568, 6.595, 10.655], [5.069, 4.354, 5.929], [8.735, 5.81, 9.843], [4.85, 9.724, 10.608], [9.955, 4.878, 15.588], [2.431, 1.623, 7.056], [10.278, 2.245, 7.5], [0.918, 2.986, 10.721], [7.201, 2.522, 10.196], [3.51, 1.493, 8.248], [5.62, 2.829, 5.609], [5.017, 1.381, 7.714], [7.013, 8.937, 12.598], [7.563, 6.481, 14.07], [8.871, 6.285, 5.95], [3.374, 4.891, 11.349], [1.085, 1.622, 9.812], [7.275, 6.494, 6.291], [6.896, 7.311, 12.828], [10.395, 6.045, 14.594], [2.263, 4.556, 7.546], [8.531, 4.134, 7.876], [6.416, 1.137, 9.854], [10.399, 9.663, 6.813], [6.222, 5.468, 5.537], [3.064, 0.186, 9.057], [0.853, 8.112, 12.77], [7.186, 9.444, 6.872], [4.556, 9.246, 16.172], [3.974, 10.043, 23.537], [9.404, 1.16, 17.626], [9.372, 7.647, 19.424], [9.21, 2.396, 21.535], [7.47, 7.603, 23.491], [7.476, 10.046, 23.539], [5.722, 3.644, 23.119], [5.789, 2.36, 19.435], [7.473, 0.985, 22.014], [8.85, 8.939, 17.918], [7.557, 1.008, 19.718], [3.972, 2.35, 23.486], [0.442, 8.302, 16.941], [3.976, 6.23, 22.013], [9.223, -0.134, 21.725], [5.319, 6.27, 17.834], [3.971, 4.793, 23.545], [6.131, 9.305, 18.48], [2.216, 2.39, 21.534], [0.477, 4.79, 23.549], [9.218, 7.644, 21.534], [5.725, -0.133, 21.722], [7.365, 3.53, 19.177], [0.907, 1.798, 14.876], [6.1, 2.87, 14.14], [2.385, 2.456, 19.401], [1.983, 4.269, 18.699], [2.285, 4.571, 16.159], [5.726, 8.895, 23.111], [5.719, 2.393, 21.531], [3.76, 4.943, 17.652], [7.472, 4.795, 23.549], [9.182, 2.392, 19.289], [2.033, 6.732, 17.688], [0.467, 2.348, 23.49], [9.22, 3.645, 23.124], [5.51, 7.604, 19.292], [5.725, 5.114, 21.729], [9.85, 3.877, 18.201], [7.473, 6.233, 22.019], [3.881, 6.416, 19.937], [3.685, 8.859, 18.994], [2.227, 8.892, 23.112], [0.477, 6.227, 22.017], [7.549, -0.057, 17.693], [0.439, 6.412, 19.983], [2.232, 7.639, 21.527], [7.466, 2.352, 23.492], [3.98, 7.601, 23.485], [9.225, 5.118, 21.737], [2.198, 7.576, 19.478], [3.973, 0.981, 22.012], [0.687, 5.092, 17.334], [0.609, 8.765, 19.014], [7.466, 6.795, 19.696], [0.53, 1.624, 19.864], [0.482, 7.598, 23.484], [3.959, 1.148, 19.85], [2.225, 5.112, 21.727], [9.224, 8.896, 23.117], [1.9, 9.751, 16.917], [9.792, 6.64, 17.669], [0.475, 10.039, 23.542], [0.65, 0.851, 16.592], [3.88, 10.306, 17.594], [4.301, 3.622, 19.105], [2.221, -0.136, 21.723], [0.472, 0.98, 22.016], [2.223, 3.644, 23.119], [10.205, 9.649, 15.591], [5.726, 7.642, 21.527], [5.467, 10.198, 15.047], [6.975, 6.732, 15.496], [0.833, 7.074, 15.395], [2.32, 1.597, 17.55], [4.37, -0.074, 12.126], [8.232, 9.478, 13.448], [5.547, 2.883, 12.461], [3.106, 3.045, 14.518], [7.096, 2.753, 11.749], [2.242, 3.716, 11.392], [4.379, 1.631, 12.373], [5.807, 2.28, 16.046], [9.765, 9.006, 13.993], [6.963, 0.222, 15.816], [10.27, 1.684, 13.466], [4.497, 1.198, 15.345], [7.586, 5.283, 17.338], [5.668, 1.379, 17.679], [4.773, 3.743, 16.407], [8.778, 2.295, 14.008]]}, "run_times": ["melt and quench of 2 cells with the learned potential PET-MAD, 64 runs (164 atoms): 2,962 to 7,570 s each on 4 vCPUs (AMD EPYC).", "r²SCAN relaxation, 128 runs (164 atoms): 256 to 1,338 s each on 16 vCPUs (AMD EPYC, Intel Xeon).", "HSE06 single point, 4 runs (164 atoms): 573 to 1,251 s each on 16 vCPUs (AMD EPYC, Intel Xeon)."]}